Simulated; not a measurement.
{"formula": "WFe2B", "space_group": "Cmcm", "property": "magnetic ground state among collinear orders", "method": {"name": "r²SCAN", "program": "dft", "known_error": "On metals of V to Ni other than oxides and halides in our tests, it told rightly whether a magnet has a net moment or is an antiferromagnet in 82 of 96, made strong magnets' net moments 14% too large on average, and gave moments to 13 of 22 that have no magnetic order. Its competing phases and elements may have used any of our builds. Put on one zero, their energies agreed within 0.13 meV per atom in nine of ten, but about one magnetic run in fifty ended in another state."}, "notes": ["The moments are spins alone, and a site's is that within a sphere whose radius is about 0.4 of its atom's shortest bond.", "The values with spin–orbit coupling rest on a further run, with no atom moved and the spins started along c. All the others leave it out.", "r²SCAN puts the magnetic metals Cr, Fe and Co too low in energy beside many of their compounds, so one that has been made can seem unstable, most of all where that element is among its competing phases.", "Plain r²SCAN's moments in the antiferromagnetic metals that we tested were about right where the measured ones are large, but 1 to 2 μB too high where those are about 2 μB or less. Plain r²SCAN also gives moments, small or large, to many metals that have no magnetic order."], "caution": "Some of these results are doubtful; see the notes after them.", "structure": {"cell": {"a": 3.014, "b": 8.503, "c": 6.641}, "sites": [["W", "4c", 0, 0.0573, 0.25], ["Fe", "8f", 0, 0.3533, 0.053], ["B", "4c", 0, 0.7691, 0.25]], "relaxed_in": "r²SCAN", "starting_structure": "a calculated one from the Alexandria database"}, "values": {"magnetic_order": "antiferromagnetic", "kind_of_order_is_decided_in_this_method": true, "net_moment_μB_per_formula_unit": 0.0, "site_moments_μB": {"Fe": [2.03, -2.03], "B": [0.08, -0.08]}, "with_spin_orbit": {"sizes_of_spin_moments_μB": {"Fe": 2.03}}, "without_it_on_the_same_k_points": {"sizes_of_spin_moments_μB": {"Fe": 2.03}}, "list_of_orders": [{"order": "the ground state's order (spins opposed in none of the Fe–Fe pairs at 2.42 Å, none at 2.56 Å and all at 2.61 Å)", "energy_meV_per_magnetic_atom": -45}, {"order": "spins opposed in none of the Fe–Fe pairs at 2.42 Å, all at 2.56 Å and all at 2.61 Å", "energy_meV_per_magnetic_atom": -26}, {"order": "spins opposed in none of the Fe–Fe pairs at 2.42 Å, all at 2.56 Å and none at 2.61 Å", "energy_meV_per_magnetic_atom": -15.4}, {"order": "parallel spins", "energy_meV_per_magnetic_atom": 0}, {"order": "spins opposed in all of the Fe–Fe pairs at 2.42 Å, all at 2.56 Å and all at 2.61 Å", "energy_meV_per_magnetic_atom": 103}]}, "ground_state": {"method": "r²SCAN", "program": "dft", "energy_above_hull_meV_per_atom": 61}, "notes_on_the_results": {"notes": ["By their coarse meshes of k-points, the list's energies can be several meV off.", "Spins are parallel out to 2.42 Å, and opposed in all of the Fe–Fe pairs at 2.59 Å and in none at 2.62 Å. The spins form (010) layers 1.8 to 2.5 Å apart, two up and two down.", "This is the lowest state found from 19 collinear starts. The list's distances and energies, per Fe, are from rougher runs with fewer k-points, on the structure relaxed from parallel spins. With the two compared states relaxed and with the full k-points, this state lies 56 meV per Fe below parallel spins. The list leaves out further states, from +52 up."]}}